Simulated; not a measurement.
{"formula": "KNaTiBr6", "space_group": "P312", "property": "refractive index and optical absorption", "method": {"name": "r²SCAN+rVV10 by independent particles, moved to HSE06's gap, without excitons, local fields, phonons or spin–orbit coupling", "program": "dft", "known_error": "In our tests on 54 crystals with direct gaps over 1.2 eV, it missed the refractive index measured below the gap by 3% on average, while Abbe numbers were about a quarter too high, and absorption near the edge was often only half the measured."}, "notes": ["The onsets share the error of HSE06's gap. We have no test on such crystals, and in our tests on other compounds of early transition metals HSE06 was usually wider than the measured gap, mostly an edge of absorption, by 0.4 to 1.0 eV.", "Coordinates of k are in the reciprocal axes of the conventional cell.", "The remaining notes are on the crystal's structure and ground state.", "The gap of a halide in r²SCAN+rVV10 is typically 25 to 35% too narrow, by our tests."], "caution": "Some of these results are doubtful; see the notes after them.", "values": {"refractive_index_at_long_wavelengths": 1.95, "electronic_permittivity": 3.79, "refractive_index_at_589_nm": 2.11, "refractive_index_at_589_nm_by_polarisation": {"across c": 2.1, "along c": 2.14}, "birefringence_at_long_wavelengths": 0.017, "birefringence_at_589_nm": 0.04, "abbe_number": 5.5, "onset_of_direct_absorption_at_1_per_μm_eV": 2.88, "onset_above_band_gap_eV": 0.03, "onset_of_direct_absorption_at_10_per_μm_eV": 2.96, "direct_absorption_at_589_nm_per_μm": 0, "efficiency_of_an_ideal_solar_cell_0.5_μm_thick_by_direct_absorption_percent": 5.9}, "structure": {"cell": {"a": 7.142, "c": 6.602}, "sites": [["K", "1a", 0, 0, 0], ["Na", "1d", "1/3", "2/3", 0.5], ["Ti", "1f", "2/3", "1/3", 0.5], ["Br", "6l", 0.3889, 0.0398, 0.7229]], "relaxed_in": "r²SCAN+rVV10", "starting_structure": "a calculated one from the Alexandria database"}, "ground_state": {"method": "r²SCAN+rVV10", "program": "dft", "energy_above_hull_meV_per_atom": 50, "magnetic_order": "none"}, "notes_on_the_results": {"notes": ["Every transition is moved up by 0.90 eV, which makes the least direct gap 2.88 eV, as in HSE06. The band gap in HSE06 is 2.85 eV, and without phonons nothing is absorbed between the two.", "The transition across r²SCAN+rVV10's least direct gap, at a point near k = (0.17, 0, 0), is weak: its Kane energy 2|p|²/m is 0.21 eV, as a mean over polarisations (0.00 across c and 0.62 along c). No transition at that point up to 3.0 eV higher has a mean Kane energy of 1 eV. But absorption is strong just above that gap, so the transition across the least direct gap doesn't describe the edge.", "The polarisations' onsets lie close together: their spread, from where one reaches 1 per μm to where all do, is 0.01 eV.", "Up to 10 eV, the mean ε₂, smoothed by 0.1 eV, has peaks of 5.1 at 3.5 eV, 3.3 at 5.0 eV, 4.2 at 6.5 eV and 3.4 at 9.6 eV.", "Sunlight (AM1.5G) offers 2.7 mA/cm² above the band gap of 2.85 eV, of which a film 500 nm thick on a mirror, with no reflection at its front, absorbs 2.5. With only the radiative loss of a perfect absorber with that gap, a film's efficiency would be 5.9%.", "Spin–orbit coupling, which is left out, narrows the band gap by 0.09 eV, and may move the onsets by as much."]}, "run_times": {"this_property": ["HSE06 single point with band energies (9 atoms, 4×4×4 k-mesh, bands at 6 k-points): 44 s on 16 vCPUs (Intel Xeon).", "r²SCAN+rVV10 single point with independent-particle optics (9 atoms, 80 k-points, 92 bands, k·p interpolation between the k-points): 75 s on 4 vCPUs (Intel Xeon).", "r²SCAN+rVV10 single point with independent-particle optics (9 atoms, 80 k-points, 1 k-point for the optics, 24 empty bands): 47 s on 4 vCPUs (Intel Xeon).", "Together these used 20 vCPU-minutes."]}}